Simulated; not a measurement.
{"formula": "Sn4GeSe5", "space_group": "I4", "property": "Mössbauer parameters", "of": {"nucleus": "119Sn"}, "method": {"name": "r²SCAN+rVV10", "program": "dft", "known_error": "In our tests its isomer shifts missed 27 measured ones by 0.12 mm/s on average, and its splittings were typically a quarter off, and too large for tin(II)."}, "notes": ["The parameters are for atoms at rest. Velocities are for the γ ray of 23.87 keV. The splitting has the sign of eQVzz, for the excited level's tabulated quadrupole moment Q of −132 mb (Stone, IAEA, INDC(NDS)-0833, 2021).", "The isomer shift is against CaSnO₃ or SnO₂, from the density at the nucleus by a straight line that is fitted to the measured shifts of 27 sites. How well it ranks similar crystals hasn't been tested.", "Spin–orbit coupling is left out, which can move the gradients at and beside Sn. In our tests it moved some heavy elements' by next to nothing, and Bi's in Bi₂Se₃ by over half.", "The remaining notes are on the crystal's structure and ground state.", "With spin–orbit coupling a gap in r²SCAN+rVV10 is usually too narrow, so it needn't be nearer the real one than the gap without."], "caution": "The crystal's structure or ground state is in some doubt; see the notes after the results.", "structure": {"cell": {"a": 9.36, "c": 5.984}, "sites": [["Sn", "8c", 0.1005, 0.3005, 0], ["Ge", "2a", 0, 0, 0.4804], ["Se", "2a", 0, 0, 0.0498], ["Se", "8c", 0.099, 0.2902, 0.525]], "relaxed_in": "r²SCAN+rVV10", "starting_structure": "a calculated one from the Alexandria database"}, "values": {"sites": {"Sn": {"isomer_shift_mm_per_s": 3.65, "quadrupole_splitting_mm_per_s": 0.12, "Vzz_1e21_V_per_m2": -1.46, "asymmetry": 0.23, "Vzz_axis": "towards a neighbouring Se"}}}, "ground_state": {"method": "r²SCAN+rVV10", "program": "dft", "energy_above_hull_meV_per_atom": 54, "magnetic_order": "none"}, "notes_on_the_results": {"notes": ["By Löwdin's projections, Sn's valence shell holds 1.87 s and 1.77 p electrons, of which the p orbital along the axis of Vzz holds 0.59 electrons, and the two across it 0.59 each on average. These counts move charge from anions to cations, so they compare only between sites with like neighbours, and to about 0.03 electron. In our tests an imbalance of under 0.2 electron followed the gradient poorly. In a few test crystals an s electron was worth about +3.6 mm/s of shift, and a p electron −0.4.", "The remaining notes are on the crystal's structure and ground state.", "In r²SCAN+rVV10, a gap as narrow as this crystal's is often half the real one, or less."]}, "run_times": {"this_property": ["r²SCAN+rVV10 single point with electric field gradients (10 atoms, 160 k-points): 34 s on 4 vCPUs (AMD EPYC).", "r²SCAN+rVV10 single point (10 atoms, 160 k-points): 46 s on 4 vCPUs (AMD EPYC).", "Together these used 5.3 vCPU-minutes."]}}